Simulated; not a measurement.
{"conductor": "RuAl (CsCl type)", "grain_boundary": "asymmetric 54.0° boundary (-2 -11 8)/(-4 -1 2) (Σ63)", "series": ["Asymmetric high-angle grain boundaries in RuAl (CsCl type)", "The asymmetric 54.0° boundary (-2 -11 8)/(-4 -1 2) (Σ63) in cubic conductors"], "method_of_the_energies": "Plane-wave PAW DFT in our DFT code, at 0 K, without vibrations or spin–orbit coupling. The periodic cell has 292 atoms, and two boundaries about 16 Å apart, which an inversion makes alike. r²SCAN relaxed its atoms (to 0.015 eV/Å, on a coarser mesh, and without the program's test for saddles) and its third vector. The energies are single points on a mesh of 18 k-points in the whole zone, in a single layer along the normal, with a Gaussian smearing of 0.15 eV extrapolated to none, and with the search for lower electronic states on. Those in PBEsol and RPBE are on r²SCAN's structures, scaled evenly to each method's own bulk volume. The plane waves fade out smoothly around 450 eV in r²SCAN, 450 eV in PBEsol and 450 eV in RPBE. The boundary's energy is the excess over the perfect crystal, on the same k-points in the plane, so that much of their error cancels.", "method_of_the_resistance": "Landauer transmission at zero bias between two semi-infinite perfect crystals, from plane-wave PAW DFT in our DFT code, in r²SCAN, PBEsol and LAK (the meta-GGA of Lebeda, Aschebrock and Kümmel), all on one structure. The junction's potential comes from a slab of 424 atoms, with about 15 Å or more of each crystal, k-points that span 38 Å or more, a Gaussian smearing of 0.1 eV and no search for lower electronic states. Each crystal's potential comes from a bulk run of its own. The plane waves fade out smoothly around 450 eV in r²SCAN, 360 eV in PBEsol and 570 eV in LAK. The conductance per area, G, is averaged over the electrons' energies at 300 K, with the atoms at rest, and is summed over 52 inequivalent k-points in r²SCAN, on a fixed mesh of 10×10. With G₁ and G₂ the perfect crystals' ballistic conductances, the specific resistance is 1/G − (1/G₁ + 1/G₂)/2, a formula that takes the arriving electrons' directions to be randomised. 1 fΩ m² is 10⁻¹⁵ Ω m². The junction is one boundary of the periodic cell, cut midway to the next on each side, and not relaxed again. The program's second, refined self-consistent run was left out.", "structure_found_by": "Learned potentials only proposed the structures. 4 independent searches, and one more from their best, made 11,195 trials on the learned NEP89 and PET-MAD-XS, many with annealing, that varied the grains' slide and the boundary's number of atoms, and exchanged unlike atoms, at the crystal's own composition. The learned PET-MAD ranked the best, and another learned potential annealed the lowest again. r²SCAN relaxed 13 candidates, and this is the lowest that ended soundly, as the relaxation's mesh ranked them. No larger repeat was tried, and the search kept the boundary to a layer about 10 Å thick.", "tests": "These tests began from our usual meshes, which have a single layer of k-points along the normal. We tested one randomly drawn high-angle boundary in each of nine conductors, in r²SCAN. Grains about 1.7 times as thick changed the energy by at most 3%. Outside MoSi2, they changed the resistance by 4% in Cu and by under 2% in the rest. In six, 18 Å of each crystal in place of 11, and a finer sum over k-points, each changed the resistance by under 1%. MoSi2's changed by 7% with a longer slab and by 2% with a finer sum. Searches twice as long, from other seeds, changed the energy by at most 1.9% for eight boundaries in elemental metals and eight in compounds, but two of their resistances by 5 and 9%. For one boundary each in CoAl, RhAl, IrAl, NiSi and NiSi2, 22 Å of each crystal in place of 15 changed the resistance by at most 0.4%, though a crystal's potential had strayed by up to 0.5 eV. On 15 ordered grain boundaries in 11 conductors, 25 Å of each crystal in the slab changed the resistance by at most 0.5%. As a second code, SIESTA with TBtrans repeated 21 of our smaller general boundaries and faults in PBEsol, on the same structures and by the same formula. Of those, 9 had guests, and all were drawn at random. Our DFT code's whole resistance differed from SIESTA's by a median 0.9%, and by at most 19%.", "lab_check": "We found no usable measurement of the resistance of a boundary or fault in such a compound. On elemental metals' clean boundaries this method missed its lab check, as in earlier studies, since real polycrystals resisted up to several times as much. These energies haven't been compared with measurements.", "geometry": {"chosen": "At random, from the boundaries with unlike planes on the two sides that fit a small periodic cell, are turned by over 15° and lie over 10° from a symmetric one, leaving out those near Σ3 to Σ11. It stands for a general boundary, but isn't a draw from a real film's.", "lower grain": {"plane": "(-2 -11 8)", "along_x": "[-1 -2 -3]"}, "upper grain": {"plane": "(-4 -1 2)", "along_x": "[-1 -2 -3]"}, "disorientation_deg": 54.0, "that_smallest_equivalent_rotation's_axis_from_the_boundary's_normal_deg": 26, "sigma": 63, "largest_strain_of_either_grain_in_the_plane_percent": 0.0, "r²SCAN_lattice_constants_A": [2.983, 2.983, 2.983]}, "doubts": ["Some of these results are doubtful; see the notes after them."], "energy_J_m2": {"r²SCAN": 1.67, "PBEsol": 1.63, "RPBE": 1.48}, "resistance": {"r²SCAN": {"specific_resistance_fOhm_m2": 1.6, "conductance_per_fOhm_m2": 0.4273, "perfect_crystal's_ballistic_conductance_per_fOhm_m2": {"lower grain": 1.36, "upper grain": 1.35}, "percent_of_channels_reflected": {"lower grain": 68.7, "upper grain": 68.3}, "percent_that_must_reflect_for_want_of_a_channel_at_the_same_wavevector_of_this_cell": {"lower grain": 6.0, "upper grain": 5.0}, "change_in_the_resistance_on_every_other_k_point_percent": 0.7}, "PBEsol": {"specific_resistance_fOhm_m2": 1.51, "conductance_per_fOhm_m2": 0.4455, "perfect_crystal's_ballistic_conductance_per_fOhm_m2": {"lower grain": 1.37, "upper grain": 1.35}, "percent_of_channels_reflected": {"lower grain": 67.4, "upper grain": 67.0}, "percent_that_must_reflect_for_want_of_a_channel_at_the_same_wavevector_of_this_cell": {"lower grain": 5.0, "upper grain": 4.0}, "change_in_the_resistance_on_every_other_k_point_percent": 0.8}, "LAK": {"specific_resistance_fOhm_m2": 1.73, "conductance_per_fOhm_m2": 0.4051, "perfect_crystal's_ballistic_conductance_per_fOhm_m2": {"lower grain": 1.36, "upper grain": 1.34}, "percent_of_channels_reflected": {"lower grain": 70.2, "upper grain": 69.8}, "percent_that_must_reflect_for_want_of_a_channel_at_the_same_wavevector_of_this_cell": {"lower grain": 6.0, "upper grain": 5.0}, "change_in_the_resistance_on_every_other_k_point_percent": 0.3}}, "its_range_across_methods_as_percent_of_their_mean": 13.7, "resistivity_that_one_such_boundary_across_a_line_every_10_nm_would_add_uOhm_cm": {"r²SCAN": 16.0, "PBEsol": 15.1, "LAK": 17.3}, "resistance_over_that_of_a_wall_that_scatters_every_electron_at_random": {"r²SCAN": 2.2, "PBEsol": 2.0, "LAK": 2.3}, "copper_by_the_same_methods": {"of": "the same boundary", "specific_resistance_fOhm_m2": {"r²SCAN": 0.191, "PBEsol": 0.19, "LAK": 0.199}, "this_one's_over_that": {"r²SCAN": 8.4, "PBEsol": 7.9, "LAK": 8.7}}, "another_form_of_this_boundary": {"about": "In r²SCAN, the highest form on which one of the searches ended, as the relaxation's mesh ranked them.", "energy_J_m2": 1.71, "specific_resistance_fOhm_m2": 1.25}, "the_boundary": {"about": "In r²SCAN, against the perfect crystal with as many atoms. An atom is disturbed if its dozen or so nearest neighbours lie, as a root mean square, over 0.26 Å from their places on either side, where one of the wrong element counts as missing.", "repeat's_area_A2": 122.3, "excess_volume_A3_per_A2": 0.32, "disturbed_atoms_per_nm2": 43.3, "thickness_of_their_layer_A": 6.7, "change_in_pairs_within_2.78_A_per_nm2": {"Al–Al": 11.4, "Al–Ru": -39.2, "Ru–Ru": 16.3}, "shortest_distances_A": {"Al–Al": {"here": 2.49, "in_the_bulk": 2.98}, "Al–Ru": {"here": 2.35, "in_the_bulk": 2.58}, "Ru–Ru": {"here": 2.52, "in_the_bulk": 2.98}}, "roomiest_hole's_distance_to_its_atoms_A": {"here": 2.08, "in_the_bulk": 1.67}}, "structure": {"repeat_in_the_plane_A": [[11.1615, 0.0, 0.0], [5.5807, 10.9604, 0.0]], "lower_crystal": {"fills_the_heights_below_A": -0.054, "vectors_A": [[-11.1615, 0.0, 0.0], [-5.5807, -10.9604, 0.0], [3.189, 4.0594, 0.217]], "atoms_A": [["Ru", 0.0, 0.0, 0.0], ["Al", -2.392, 0.812, -0.542]]}, "atoms_between_A": [["Ru", 0.0, 0.0, 0.0], ["Al", 1.61, 2.008, 0.033], ["Ru", 3.188, 4.046, 0.214], ["Al", 4.772, 6.079, 0.403], ["Ru", 6.376, 8.117, 0.461], ["Al", 7.98, 10.13, 0.505], ["Ru", 3.989, 1.2, 0.636], ["Al", 5.57, 3.244, 0.813], ["Ru", 7.169, 5.288, 0.905], ["Al", 8.781, 7.283, 0.959], ["Ru", 10.371, 9.337, 1.036], ["Al", 6.374, 0.421, 1.228], ["Ru", 7.965, 2.459, 1.34], ["Al", 9.554, 4.468, 1.416], ["Ru", 11.172, 6.491, 1.456], ["Al", 12.771, 8.542, 1.618], ["Ru", 14.347, 10.585, 1.791], ["Ru", 11.962, 3.647, 1.837], ["Al", 10.341, 1.617, 1.878], ["Al", 13.573, 5.698, 2.014], ["Ru", 4.01, 7.729, 2.226], ["Ru", 1.578, 0.799, 2.318], ["Al", 5.551, 9.757, 2.353], ["Al", 3.204, 2.824, 2.454], ["Ru", 4.79, 4.87, 2.66], ["Ru", 7.952, 8.877, 2.794], ["Al", 6.361, 6.888, 2.822], ["Al", 9.562, 10.94, 2.883], ["Ru", 5.574, 2.04, 3.098], ["Al", 10.382, 8.129, 3.234], ["Al", 7.149, 4.062, 3.237], ["Ru", 8.761, 6.07, 3.302], ["Ru", 11.963, 10.164, 3.477], ["Al", 7.935, 1.247, 3.645], ["Al", 11.202, 5.213, 3.647], ["Ru", 9.512, 3.232, 3.726], ["Ru", 12.796, 7.312, 3.85], ["Al", 11.972, 2.505, 4.02], ["Al", 14.354, 9.362, 4.048], ["Ru", 2.434, 4.486, 4.247], ["Ru", 10.309, 0.433, 4.314], ["Al", 7.199, 10.487, 4.503], ["Al", 4.018, 6.518, 4.511], ["Ru", 3.151, 1.598, 4.719], ["Ru", 5.581, 8.555, 4.754], ["Al", 4.771, 3.621, 4.987], ["Ru", 9.535, 9.641, 5.134], ["Al", 7.899, 7.66, 5.141], ["Ru", 6.346, 5.646, 5.173], ["Al", 5.523, 0.761, 5.326], ["Ru", 10.387, 6.811, 5.408], ["Al", 8.701, 4.804, 5.598], ["Al", 11.936, 8.902, 5.634], ["Ru", 7.099, 2.808, 5.66], ["Ru", 11.161, 4.008, 5.937], ["Al", 12.791, 6.088, 6.032], ["Ru", 7.876, 0.01, 6.034], ["Al", 9.405, 2.095, 6.181], ["Ru", 0.755, 1.238, 6.196], ["Ru", 14.281, 8.174, 6.367], ["Al", 2.424, 3.342, 6.409], ["Al", 15.878, 10.116, 6.691], ["Al", 3.123, 0.245, 6.771], ["Ru", 3.964, 5.35, 6.864], ["Al", 5.492, 7.331, 7.019], ["Al", 9.657, 8.263, 7.157], ["Ru", 4.677, 2.225, 7.268], ["Al", 10.486, 5.639, 7.549], ["Al", 6.306, 4.292, 7.604], ["Ru", 11.124, 10.383, 7.645], ["Ru", 7.349, 8.888, 7.889], ["Ru", 12.07, 7.812, 7.915], ["Al", 11.343, 2.875, 8.026], ["Ru", 7.264, 1.504, 8.081], ["Ru", 13.627, 9.918, 8.322], ["Al", 0.969, 0.294, 8.36], ["Ru", 12.804, 5.083, 8.382], ["Ru", 8.877, 3.873, 8.406], ["Al", 8.052, 6.482, 8.686], ["Ru", 14.498, 7.504, 8.854], ["Al", 2.698, 2.784, 8.934], ["Ru", 3.37, 0.426, 9.144], ["Al", 9.549, 1.454, 9.335], ["Al", 4.095, 5.176, 9.401], ["Ru", 15.971, 9.997, 9.503], ["Al", 9.668, 9.02, 9.529], ["Ru", 5.058, 2.842, 9.677], ["Ru", 10.471, 6.57, 9.709], ["Al", 5.758, 7.672, 9.912], ["Al", 5.75, 0.411, 10.01], ["Ru", 6.52, 5.165, 10.168], ["Al", 11.223, 4.177, 10.186], ["Ru", 12.105, 8.917, 10.211], ["Ru", 0.846, 1.678, 10.305], ["Al", 7.388, 2.776, 10.56], ["Al", 12.893, 6.462, 10.625], ["Al", 7.265, 10.112, 10.649], ["Ru", 8.065, 0.298, 10.865], ["Ru", 8.073, 7.684, 10.898], ["Ru", 2.513, 4.05, 11.02], ["Al", 14.463, 8.862, 11.23], ["Al", 8.857, 5.242, 11.249], ["Al", 3.308, 1.645, 11.368], ["Ru", 4.146, 6.481, 11.556], ["Ru", 9.659, 2.812, 11.557], ["Ru", 9.688, 10.172, 11.669], ["Al", 10.452, 0.347, 11.87], ["Al", 10.454, 7.746, 11.979], ["Al", 4.896, 4.069, 11.988], ["Ru", 5.684, 8.906, 12.209], ["Ru", 5.712, 1.627, 12.245], ["Ru", 11.252, 5.317, 12.316], ["Al", 6.5, 6.469, 12.537], ["Al", 12.074, 10.151, 12.596], ["Al", 12.052, 2.859, 12.622], ["Ru", 12.854, 7.722, 12.865], ["Ru", 7.29, 4.042, 12.865], ["Ru", 1.689, 0.405, 12.91], ["Al", 8.081, 1.6, 13.193], ["Al", 8.062, 8.926, 13.217], ["Al", 13.678, 5.305, 13.248], ["Ru", 14.455, 10.138, 13.517], ["Ru", 8.866, 6.5, 13.551], ["Ru", 3.29, 2.857, 13.591], ["Al", 4.084, 7.706, 13.852], ["Al", 9.659, 4.052, 13.866], ["Al", 4.089, 0.437, 13.909], ["Ru", 10.463, 1.615, 14.18], ["Ru", 4.899, 5.293, 14.214], ["Ru", 10.46, 8.951, 14.233], ["Al", 5.682, 10.143, 14.507], ["Al", 5.691, 2.846, 14.523], ["Al", 11.266, 6.53, 14.561], ["Ru", 6.479, 7.706, 14.836], ["Ru", 6.484, 0.412, 14.863], ["Ru", 12.056, 4.078, 14.874], ["Al", 7.287, 5.26, 15.155], ["Al", 12.862, 8.928, 15.164], ["Al", 1.688, 1.629, 15.188], ["Ru", 8.077, 2.827, 15.481], ["Ru", 13.659, 6.508, 15.508], ["Ru", 8.075, 10.152, 15.511], ["Al", 8.882, 0.393, 15.803], ["Al", 3.292, 4.07, 15.835], ["Al", 8.872, 7.719, 15.839], ["Ru", 15.255, 8.922, 16.134], ["Ru", 9.672, 5.279, 16.155], ["Ru", 4.09, 1.636, 16.176]], "upper_crystal": {"fills_the_heights_above_A": 16.318, "vectors_A": [[-5.5807, -3.6535, 0.0], [5.5808, -3.6535, 0.0], [1.5945, 2.4356, 0.651]], "atoms_A": [["Ru", 9.672, 5.279, 16.155], ["Al", 7.281, 5.279, 15.179]]}}, "notes_on_the_results": {"doubts": ["Fewer than two of the independent searches ended on a form that r²SCAN puts within 0.03 J/m² of this one, so a lower one may well exist.", "In r²SCAN another form, within 0.03 J/m² of this one, resists 22% less."]}, "run_times": ["r²SCAN relaxation of the bulk, in our DFT code (2 atoms): 8 s on 16 vCPUs (AMD EPYC).", "search for the boundary's low forms, on the learned potentials NEP89, PET-MAD-XS and PET-MAD, 5 runs: 6,959 to 7,062 s each on 32 vCPUs (AMD EPYC).", "anneals by molecular dynamics, and relaxations with a learned potential, and not DFT, 3 runs (266 to 286 atoms): 285 to 325 s each on one shared H100.", "r²SCAN relaxation of a form of the boundary, in our DFT code, 13 runs (266 to 292 atoms): 13 to 23 s each on one H100.", "r²SCAN single points of the grains' perfect crystals, in our DFT code, 2 runs (2 atoms): 7 to 15 s each on one H100.", "r²SCAN single point of the bicrystal, in our DFT code, 2 runs (270 to 292 atoms): 135 to 209 s each on one H100.", "PBEsol relaxation of the bulk, in our DFT code (2 atoms): 6 s on 16 vCPUs (AMD EPYC).", "PBEsol single point of the bicrystal, in our DFT code (292 atoms): 35 s on one H100.", "PBEsol single points of the grains' perfect crystals, in our DFT code (2 atoms): 12 s on one H100.", "RPBE relaxation of the bulk, in our DFT code (2 atoms): 6 s on 16 vCPUs (AMD EPYC).", "RPBE single point of the bicrystal, in our DFT code (292 atoms): 41 s on one H100.", "RPBE single points of the grains' perfect crystals, in our DFT code (2 atoms): 17 s on one H100.", "r²SCAN transmission in our DFT code, 2 runs (413 to 424 atoms): 305 to 337 s each on one H100.", "PBEsol transmission in our DFT code (424 atoms): 249 s on one H100.", "LAK transmission in our DFT code (424 atoms): 808 s on one H100."]}